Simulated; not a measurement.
{"title": "A matched pair for the selective deposition of HfO₂: HfCp(OMe)₃, with no inhibitor, on W(110) and on Si₃N₄", "precursor": "HfCp(OMe)₃ [(cyclopentadienyl)trimethoxohafnium]", "series": ["Selective deposition: each precursor, with no inhibitor, on two surfaces. The first is bare W(110), and the second is amorphous Si₃N₄ with 4.3 NH₂ and 4.3 NH per nm²"], "method": "Plane-wave PAW DFT, on periodic slabs. Learned potentials quenched any glass and proposed the poses and paths, and r²SCAN+rVV10 refined the lowest, so it gives the structures, bond lengths and charges. The other functionals' energies are single points on those structures, with hybrids only where the slab has a gap. A lower pose or path may exist, and only a few sorts of first reaction were searched.", "known_errors": "Such calculations failed our test of whether they predict a measured selectivity. A kinetic rule, which we fixed beforehand, turned their energies into a call of growth on one surface, on the other, or with no selectivity. It was right for 22 of 50 published cases (44%), where always saying “no selectivity” is right for 25. Of the 25 selective cases it got 6 and had 3 backwards, and it called 9 of the other 25 selective. Where all the functionals agreed it was right for 19 of 38. On 24 further cases it got 11, as does that same guess. This tests the slabs, the energies and that rule together, and says nothing of any one energy's accuracy. The simpler comparisons of rates that are given here weren't tested themselves, and neither they nor the methods' agreement should be read as a forecast of whether or where a film grows. Each surface is one small, ideal patch, which is taken to stay as it is. A rate is that of the most reactive site that was found, however scarce, so a face with few such sites can seem as reactive as one with many. Steps, grain boundaries, dirt, later reactions, the precursor's decomposition in the gas and the growth of nuclei are left out, so a ratio of first steps' rates isn't a film's selectivity. This method's transition states missed our check against measurements: r²SCAN+rVV10 put 18 of 19, mostly of small molecules on silicon and metals, lower against the gas than experiments do, and was off by 0.38 eV on average (76% of their mean size, or 3.7 decades in a rate at 250 °C), and rev-vdW-DF2 by 0.30 eV (59%). A second check judged r²SCAN+rVV10's mean errors by pass marks that we fixed beforehand. Its measurements are mostly of small molecules, and its desorptions mostly of weakly bound ones, near 200 K. The 55 free-energy barriers to desorption from metals were 22% off, mostly too high, which passes, but is no better than guessing one value for all (rev-vdW-DF2 was 30% off, mostly too low, and misses). Without Au and Ag r²SCAN+rVV10's error is 32%, which would miss. The 31 on bare oxides and graphite were 18% off, which passes (rev-vdW-DF2 was 29% off, and misses). The 20 prefactors of desorption were 1.5 decades off, mostly too high, which only just passes, but is no better than guessing one value for all. The 16 free-energy barriers to a first reaction on metals were 26% off, mostly too low, which misses (rev-vdW-DF2 was 26% off, mostly too low, and misses). The 14 free-energy barriers to a layer's decomposition on metals were 51% off, mostly too high, which misses, and is no better than guessing one value for all (rev-vdW-DF2 was 50% off, and misses). The worst was four times too high, in a perfect layer that left its fragments no free site, and 3 more layers gave no value. The 10 chances that a precursor reacts at a collision were 4.2 decades off, too high in 8, which misses, and is no better than guessing one value for all (rev-vdW-DF2 was 4.0 decades off, too high in 8, and misses). About half of those references are our estimates from the dose that saturates a face, whereas the calculation is for its best site. The 12 chances that H₂ or CH₄ reacts at a collision with a metal were 1.6 decades off, too high in 12, which passes (rev-vdW-DF2 was 1.0 decades off, too high in 10, and passes). The 43 full layers' densities were 27% off, which misses. On metals the outcome was right for 42 of 43 molecules that react on heating, and 18 of 27 that leave whole, which misses. Another 5 of its slowest cases hadn't ended. No rate was checked for a precursor of Mo, Ru or Hf, on a native oxide, or for any precursor on a layer. The Si₃N₄ slab isn't in its lowest form. The values here count from the slab as it was prepared, unless they say otherwise.", "definitions": "Energies are electronic ones, in eV, with no zero-point term. A binding energy, a top and a reaction energy count from the surface and the molecule apart, and are negative where they lie lower. A reaction's top is its highest saddle, or what stands in for one, and its products may lie higher still. Its barrier is that top above the whole molecule's bound state, as it's given. No barrier was searched between that state and the gas or a path's start, so the desorption barrier is taken as the binding's size. A reaction's values are those of the site where its path was followed, and its product may lie lower at another. A table of the fastest reaction's rates takes each method's own fastest at each temperature. A star marks what is bound to the surface, and ·H a molecule or ligand that has taken up a hydrogen.", "rates": {"about": "Rates are by transition-state theory, from each named method's energies on r²SCAN+rVV10's structures, with a value for each temperature. The spread is the range of the methods' logarithms. rev-vdW-DF2 and optB88-vdW are close kin, so their agreement shows little. Gases are ideal, with their translation, rigid rotation, symmetry number and spin. Calculated vibrations are r²SCAN+rVV10's harmonic ones, of the whole molecule and of the surface's light atoms that it engages. A small imaginary one counts as real, and any under 50 cm⁻¹ is raised to that. Estimated vibrations come from a rule of ours, which turns a gas's rigid motions into soft vibrations and is fitted to calculated ones, so their prefactors are only typical ones. On 919 calculated states, most of them outside that fit, it misses the free energy's thermal part by 12% on average (about 13-fold in a rate at 280 °C), and by far more with bulky ligands, so it's shifted to match a like calculated state where there is one. Every site is taken to cover 0.2 nm², to match the calculated one, to ignore its neighbours and to trap each molecule that strikes it while it's empty. Desorption follows from that by detailed balance. “At once” marks a constant over kT/h, about 10¹³ s⁻¹, where this theory fails and no spread is given. A reaction's rate is how fast an unreacted site is converted for good, if that were its only reaction. A product can fall back until its by-product leaves, or until a further step uses it up, which is assumed to take a second. Only the time that a site spends unreacted is counted, so a rate can exceed that step's. An H atom that splits off an arriving molecule on a metal is assumed not to return. The rate includes the wait for a molecule, so it can't exceed the collisions, and methods that all reach that limit may still differ on the barrier. Tunnelling, other conformers and a weakly bound molecule's free gliding are left out, so the spread isn't the whole error. These are single steps on an ideal face, and not rates of growth.", "celsius": [150, 250, 350], "pressures_Pa": {"precursor": 10}}, "surfaces": {"W(110)": {"is": "bare W(110)", "work_function_eV": {"r²SCAN+rVV10": 4.99}}, "Si₃N₄": {"is": "amorphous Si₃N₄ with 4.3 NH₂ and 4.3 NH per nm²", "note": "This is one patch of 1.2 nm² of one glass, whose sites differ from each other and from other patches'. Its top has tetrahedra that share an edge, which may be unusually reactive.", "slab's_band_edges_from_the_vacuum_eV": {"r²SCAN+rVV10": {"highest_filled": -4.53, "lowest_empty": -0.76}, "HSE06-D3(BJ)": {"highest_filled": -5.15, "lowest_empty": -0.75}}}}, "precursor_on_the_clean_surfaces": {"W(110)": {"cell": "1.13 nm², 64 atoms before the gas, 3×3 k-points and 540 eV", "whole_molecule": {"held_by": "4 bonds between its Hf and the face's W and 3 bonds between its O and the face's W", "shortest_distances_Å": {"its Hf to the face's W": 2.79, "its O to the face's W": 2.05}, "its_most_stretched_bond": "Hf–O, by 14%", "bader_charge_of_the_bound_molecule_e": -0.52, "binding_energy_eV": {"r²SCAN+rVV10": -3.86, "rev-vdW-DF2": -3.3, "optB88-vdW": -3.37, "spread": "0.56 eV (15%)"}, "vibrations": "calculated", "desorption": {"log10_prefactor_per_second_at_250_C": 23.2, "log10_rate_constant_per_second": {"r²SCAN+rVV10": [-21.8, -13.2, -7.4], "rev-vdW-DF2": [-15.2, -7.9, -2.9], "optB88-vdW": [-16.0, -8.5, -3.5], "spread": [6.6, 5.3, 4.5]}}}, "fastest_reaction_by_r²SCAN+rVV10_at_250_C": {"equation": "HfCp(OMe)₃ → HfC₈H₁₂O₃* + H* + H*, in which further bonds part too", "sort": "scission of one of its C–H bonds", "lengths_at_its_top_Å": {"C–H, parting": 1.32}, "bader_charge_of_the_gas's_atoms_at_its_end_e": -2.83, "barrier_eV": {"r²SCAN+rVV10": 0.56, "rev-vdW-DF2": 0.63, "optB88-vdW": 0.94, "spread": "0.38 eV (68%)"}, "top_eV": {"r²SCAN+rVV10": -3.29, "rev-vdW-DF2": -2.67, "optB88-vdW": -2.44, "spread": "0.85 eV (26%)"}, "reaction_energy_eV": {"r²SCAN+rVV10": -6.22, "rev-vdW-DF2": -5.36, "optB88-vdW": -5.14, "spread": "1.08 eV (17%)"}, "vibrations": "calculated and estimated", "log10_prefactor_per_second_at_250_C": 11.9, "notes_on_the_results": {"doubts": ["Bonds other than its own changed too, and the energies include that."]}}, "log10_rate_of_the_fastest_reaction_per_site_per_second": {"r²SCAN+rVV10": [4.1, 4.1, 4.1], "rev-vdW-DF2": [4.1, 4.1, 4.1], "optB88-vdW": [3.8, 4.1, 4.1], "spread": [0.3, 0.0, 0.0]}, "other_reactions": [{"equation": "HfCp(OMe)₃ → Hf(C₅H₅)(OMe)₂* + OMe*", "r²SCAN+rVV10": {"top_eV": -3.31, "reaction_energy_eV": -4.01}, "notes_on_the_results": {"doubts": ["At 250 °C its product mostly falls back."]}}, {"equation": "HfCp(OMe)₃ → Hf(OMe)₃* + C₅H₅*", "doubts": ["Some of these results are doubtful; see the notes after them."], "r²SCAN+rVV10": {"top_eV": -2.48, "reaction_energy_eV": -4.22}, "notes_on_the_results": {"doubts": ["Its reaction energy is that of a lower form of the product, to which no way was calculated."]}}]}, "Si₃N₄": {"cell": "1.16 nm², 105 atoms before the gas, 1×1 k-points and 540 eV", "whole_molecule": {"held_by": "1 bond between its O and the face's Si, 1 bond between its Hf and the face's N and 2 hydrogen bonds between its O and the face's H", "shortest_distances_Å": {"its O to the face's Si": 1.86, "its Hf to the face's N": 2.36, "its O to the face's H": 2.13}, "its_most_stretched_bond": "Hf–O, by 12%", "bader_charge_of_the_bound_molecule_e": -0.14, "binding_energy_eV": {"r²SCAN+rVV10": -1.32, "rev-vdW-DF2": -1.03, "optB88-vdW": -1.31, "HSE06-D3(BJ)": -1.36, "ωB97M-V": -1.46, "spread": "0.43 eV (33%)"}, "vibrations": "calculated", "desorption": {"log10_prefactor_per_second_at_250_C": 22.6, "log10_rate_constant_per_second": {"r²SCAN+rVV10": [8.5, 11.2, 13.0], "rev-vdW-DF2": [11.9, "at once", "at once"], "optB88-vdW": [8.5, 11.2, 13.0], "HSE06-D3(BJ)": [8.0, 10.8, 12.7], "ωB97M-V": [6.7, 9.8, 11.8], "spread": [5.2, null, null]}}}, "fastest_reaction_by_r²SCAN+rVV10_at_250_C": {"equation": "N–H* + HfCp(OMe)₃ → N–Hf(C₅H₅)(OMe)₂* + MeOH", "sort": "exchange of its OMe with the face's N–H", "lengths_at_its_top_Å": {"N–H, parting": 1.42, "H–O, forming": 1.11, "Hf–N, forming": 2.26}, "barrier_eV": {"r²SCAN+rVV10": 0.7, "rev-vdW-DF2": 0.65, "optB88-vdW": 0.69, "HSE06-D3(BJ)": 0.72, "ωB97M-V": 0.85, "spread": "0.20 eV (29%)"}, "top_eV": {"r²SCAN+rVV10": -0.62, "rev-vdW-DF2": -0.38, "optB88-vdW": -0.62, "HSE06-D3(BJ)": -0.64, "ωB97M-V": -0.61, "spread": "0.26 eV (42%)"}, "reaction_energy_with_the_by_product_in_the_gas_eV": {"r²SCAN+rVV10": -0.13, "rev-vdW-DF2": 0.02, "optB88-vdW": -0.14, "HSE06-D3(BJ)": -0.31, "ωB97M-V": -0.23, "spread": "0.33 eV (254%)"}, "desorption_barrier_of_the_by_product_eV": {"r²SCAN+rVV10": 0.5, "rev-vdW-DF2": 0.4, "optB88-vdW": 0.5, "HSE06-D3(BJ)": 0.35, "ωB97M-V": 0.43, "spread": "0.15 eV (30%)"}, "vibrations": "calculated", "log10_prefactor_per_second_at_250_C": 13.3}, "log10_rate_of_the_fastest_reaction_per_site_per_second": {"r²SCAN+rVV10": [0.8, 0.2, -0.5], "rev-vdW-DF2": [-1.3, -1.9, -2.4], "optB88-vdW": [0.9, 0.3, -0.5], "HSE06-D3(BJ)": [2.1, 0.7, -0.3], "ωB97M-V": [1.6, 0.4, -0.5], "spread": [3.4, 2.6, 2.1]}, "other_reactions": [{"equation": "N–H* + HfCp(OMe)₃ → N–Hf(OMe)₃* + CpH", "r²SCAN+rVV10": {"top_eV": -0.01, "reaction_energy_with_the_by_product_in_the_gas_eV": -0.33}}]}}, "comparison": {"about": "These are calculated steps on ideal slabs, and no forecast of whether or where a film grows, even where the methods agree. A rule that we built on such steps called 22 of 50 published cases of selective deposition rightly (44%), where always saying “no selectivity” gets 25. What follows comes from the same states as the rates above. The precursor's uptake is how often an empty site gains it for at least a second. Where the bound molecule stays that long, every collision is assumed to count, less any that a calculated saddle before that state turns back. Otherwise it's the collisions times the chance of its likeliest reaction that leaves its central atom there. It has a range where a product can fall back or carry that atom off, or where the whole molecule, if it ignored its neighbours, would fill most sites but leaves within a second, as the further step that uses that state up takes a second or no time. Where r²SCAN+rVV10 has a by-product leave within that second, its calculated exit is the further step, and gives no range.", "log10_of_the_precursor's_uptake_on_W(110)_over_that_on_Si₃N₄": {"r²SCAN+rVV10": [3.4, 3.9, 4.6], "rev-vdW-DF2": [5.4, 6.0, 6.5], "optB88-vdW": [3.2, 3.8, 4.5], "spread": [2.2, 2.2, 2.0]}, "at_250_C": "By r²SCAN+rVV10, on W(110) the precursor binds by 3.9 eV and stays, and is assumed to be taken up at every collision, which is an upper limit, as any barrier on its way in is left out. On Si₃N₄ the precursor is taken up by reacting (N–H* + HfCp(OMe)₃ → N–Hf(C₅H₅)(OMe)₂* + MeOH), at about 10^0 s⁻¹. Its calculated uptake is at least tenfold faster on W(110) by all 3 methods. It's over 1 s⁻¹ on both by r²SCAN+rVV10 and optB88-vdW."}, "run_times": {"about": "Measured hours of all the calculations that this pair draws on, most of which other records share. A card is a GPU.", "programs": ["dft", "dft", "PET-MAD-S 1.6.0", "simple-dftd3 1.7"], "r²SCAN+rVV10": {"core_hours": 589.45, "card_hours": 0.08}, "rev-vdW-DF2": {"core_hours": 30.77}, "optB88-vdW": {"core_hours": 67.52}, "HSE06-D3(BJ)": {"core_hours": 24.57, "card_hours": 0.01}, "ωB97M-V": {"core_hours": 32.68, "card_hours": 0.01}, "searches, and other runs": {"core_hours": 232.5, "card_hours": 0.08}}}